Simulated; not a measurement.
{"formula": "La3Al5S12", "space_group": "Ia-3d", "property": "lattice thermal conductivity", "of": {"temperature_K": 300}, "method": {"name": "the phonons' Boltzmann equation with three-phonon, four-phonon and isotope scattering, and wave-like tunnelling between branches, on forces from r²SCAN", "program": "The DFT code, phono3py 4.13 and FourPhonon 1.3, with our own scripts for the force constants and the isotopes' scattering", "known_error": "In our test of r²SCAN near 300 K on 44 crystals that are bonded in three dimensions, it lay typically 13% above single crystals' measured values and 50% above polycrystals', and one in ten was off by a factor of 2. Our tests used an earlier version of our scripts."}, "notes": ["The crystal is taken as perfectly ordered, and any mixing of its elements on one kind of site, as in a solid solution, would usually lower the conductivity, and greatly if their masses differ widely.", "The conductivity is a mean over directions, for the perfect lattice as it is at 0 K, whether or not that survives to this temperature.", "The force constants were fitted to the forces in 18 randomly displaced supercells, with Born charges found by perturbation theory with r²SCAN.", "The strongest bonds set the cubic forces' share, which says little of a loosely held atom.", "The carriers' medians are weighted by the heat that each mode carries, and that of the free path needn't be the product of the other two. These medians follow whichever modes still carry the heat, so more scattering can raise them.", "Branches are counted from the lowest at each wavevector.", "The phonons' mesh has 125 wavevectors, and a listed mode's share of the heat is that of all its equivalent wavevectors together. The modes nearest Γ also stand for the longer waves that the mesh misses, so their shares, and those of the lowest frequencies, depend on the mesh.", "Tunnelling between branches is in the conductivity, and is left out of the shares of the heat and of the medians.", "Wavevectors q are in the reciprocal axes of the conventional cell.", "The remaining notes are on the crystal's structure and ground state.", "The gap in r²SCAN is typically 20 to 30% too narrow, by our tests."], "values": {"conductivity_W_per_m_K": 3.8, "isotopically_pure_conductivity_W_per_m_K": 3.8, "conductivity_in_100_nm_grains_W_per_m_K": 1.9, "frequency_below_which_heat_is_carried_in_100_nm_grains_cm-1": {"50%": 46, "90%": 193}, "percent_of_heat_by_the_lowest_three_branches_in_100_nm_grains": 58, "lattice_thermal_diffusivity_mm2_per_s": 2.3, "isochoric_heat_capacity_MJ_per_m3_K": 1.67, "heat_carriers": {"median_free_path_nm": 190, "median_speed_km_per_s": 3.0, "median_lifetime_ps": 37, "percent_of_heat_capacity_that_carries_half_the_heat": 0.18}, "frequency_below_which_heat_is_carried_cm-1": {"50%": 37, "90%": 86}, "percent_of_heat_by_frequency_cm-1": {"0 to 20": 8, "20 to 40": 56, "40 to 60": 18, "60 to 80": 7, "80 to 100": 2, "100 to 120": 1, "120 to 140": 1, "140 to 160": 1, "160 to 180": 1, "over 180": 5}, "percent_of_heat_by_branch": {"1": 22, "2": 34, "3": 25, "4": 1, "5": 2, "6": 2, "7 to 240": 15}, "modes_that_carry_the_most_heat": [{"branch": 3, "at": "q = (1/5, 1/5, 0)", "equivalent_wavevectors": 12, "frequency_cm-1": 37, "speed_km_per_s": 5.7, "lifetime_ps": 48, "percent_of_heat": 20.3}, {"branch": 2, "at": "q = (1/5, 1/5, 0)", "equivalent_wavevectors": 12, "frequency_cm-1": 21, "speed_km_per_s": 3.3, "lifetime_ps": 130, "percent_of_heat": 17.6}, {"branch": 1, "at": "q = (1/5, 1/5, 0)", "equivalent_wavevectors": 12, "frequency_cm-1": 19, "speed_km_per_s": 3.0, "lifetime_ps": 73, "percent_of_heat": 8.5}, {"branch": 2, "at": "q = (2/5, 1/5, 1/5)", "equivalent_wavevectors": 24, "frequency_cm-1": 34, "speed_km_per_s": 3.0, "lifetime_ps": 35, "percent_of_heat": 5.8}, {"branch": 1, "at": "q = (2/5, 1/5, 1/5)", "equivalent_wavevectors": 24, "frequency_cm-1": 33, "speed_km_per_s": 2.9, "lifetime_ps": 29, "percent_of_heat": 4.6}, {"branch": 2, "at": "q = (3/5, 1/5, 0)", "equivalent_wavevectors": 24, "frequency_cm-1": 44, "speed_km_per_s": 2.7, "lifetime_ps": 27, "percent_of_heat": 3.3}, {"branch": 1, "at": "q = (2/5, 0, 0)", "equivalent_wavevectors": 6, "frequency_cm-1": 29, "speed_km_per_s": 3.1, "lifetime_ps": 64, "percent_of_heat": 3.3}, {"branch": 2, "at": "q = (2/5, 0, 0)", "equivalent_wavevectors": 6, "frequency_cm-1": 29, "speed_km_per_s": 3.1, "lifetime_ps": 64, "percent_of_heat": 3.3}], "heat_capacity_weighted_anharmonic_linewidth_percent_of_frequency": 1.5, "cubic_forces_at_classical_thermal_displacements_percent_of_harmonic": 18, "four_phonon_percent_of_heat_carrying_phonons_scattering": 3, "tunnelling_percent_of_conductivity": 15}, "structure": {"cell": {"a": 15.182}, "sites": [["La", "24c", 0.125, 0, 0.25], ["Al", "16a", 0, 0, 0], ["Al", "24d", 0.375, 0, 0.25], ["S", "96h", 0.0315, 0.0538, 0.6475]], "relaxed_in": "r²SCAN", "starting_structure": "a calculated one from the Open Quantum Materials Database"}, "ground_state": {"method": "r²SCAN", "program": "dft", "energy_above_hull_meV_per_atom": 0, "magnetic_order": "none"}, "notes_on_the_results": {"notes": ["The isotopes' scattering is by Tamura's formula, with each atom's density of modes from our own sum over 4,166 wavevectors, in place of phono3py's widths. The Boltzmann equation's time includes two further solutions that were made as checks.", "The conductivity may not be converged, since the mesh of phonons has only 125 wavevectors.", "The conductivity would be 3% higher without four-phonon scattering, and unchanged in the relaxation-time approximation.", "Our own correction for the longest sound waves, which phono3py's mesh samples poorly, gives 20% of the conductivity.", "The grains' walls are taken to scatter every phonon. The conductivity in grains includes 0.58 W/(m K) of tunnelling, which was calculated again with the walls' scattering added to the modes' widths.", "Tunnelling isn't calculated again for the mean values without four-phonon scattering and with one isotope of each element, but is held at 0.58 W/(m K).", "By the fitted force constants, the lowest optical mode at Γ is 62 cm⁻¹, with 72% of its kinetic energy on La and 23% on S; and the lowest mode of the waves that double the cell, at N, is 45 cm⁻¹, moving the atoms mostly across the wavevector, with 55% of its kinetic energy on La, 35% on S and 11% on Al. A mode can be low because its atoms are heavy, so these shares needn't show which atom is held most loosely.", "A separate calculation of its harmonic spectrum, by frozen waves, found no imaginary mode at its own wavevectors."]}, "run_times": {"this_property": ["Drawing of randomly displaced supercells: 5 s on 4 vCPUs (AMD EPYC).", "r²SCAN single point, 22 runs: from 56 s (240 atoms, 2 k-points) to 7.5 min (400 atoms, 4 k-points) on 16 vCPUs, summing to 66 min.", "r²SCAN DFPT permittivity and Born charges with their ground state (80 atoms, 2×2×2 k-mesh, further k-points of its own for the field's response): 65 s on 16 vCPUs (Intel Xeon).", "phono3py and FourPhonon, phonon Boltzmann transport with three-phonon scattering and randomly sampled four-phonon processes, after a fit of force constants to given forces (80 atoms, 125 three-phonon q-points): 16 min on 16 vCPUs (AMD EPYC).", "Together these used 22 vCPU-hours."]}}